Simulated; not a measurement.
{"formula": "Ba7Ga4As9", "space_group": "Pmmn", "property": "electric field gradients and quadrupole couplings", "method": {"name": "r²SCAN+rVV10", "program": "dft", "known_error": "In our tests on 74 crystals, 83 quadrupole couplings of various elements lay typically 10% from the measured ones, and within 25% four times in five, though small ones can be far off."}, "notes": ["The gradients are for atoms at rest. Vzz is the tensor's principal value of largest size. A coupling is the size of eQVzz/h, for the isotope's tabulated quadrupole moment Q (Stone, IAEA, INDC(NDS)-0833, 2021). A site's number counts its element's sites in the structure's order."], "caution": "Some of these results are doubtful; see the notes after them.", "structure": {"origin_choice": 2, "cell": {"a": 10.184, "b": 16.984, "c": 6.784}, "sites": [["Ba", "2a", 0.25, 0.25, 0.0935], ["Ba", "4e", 0.25, 0.535, 0.0474], ["Ba", "8g", 0.0263, 0.6253, 0.5545], ["Ga", "4e", 0.25, 0.1255, 0.7349], ["Ga", "4f", 0.5731, 0.25, 0.9306], ["As", "2a", 0.25, 0.25, 0.5474], ["As", "2b", 0.25, 0.75, 0.3339], ["As", "2b", 0.25, 0.75, 0.804], ["As", "4e", 0.25, 0.0119, 0.5192], ["As", "8g", 0.0413, 0.1209, 0.9415]], "relaxed_in": "r²SCAN+rVV10", "starting_structure": "a calculated one from the Materials Project"}, "values": {"sites": {"Ba1": {"Vzz_1e21_V_per_m2": 1.67, "asymmetry": 0.24, "isotope": "137Ba", "quadrupole_coupling_size_MHz": 9.51, "highest_NQR_line_MHz": 4.8}, "Ba2": {"Vzz_1e21_V_per_m2": -4.68, "asymmetry": 0.82, "isotope": "137Ba", "quadrupole_coupling_size_MHz": 26.7, "highest_NQR_line_MHz": 14.8}, "Ba3": {"Vzz_1e21_V_per_m2": -4.65, "asymmetry": 0.86, "isotope": "137Ba", "quadrupole_coupling_size_MHz": 26.6, "highest_NQR_line_MHz": 14.8}, "Ga1": {"Vzz_1e21_V_per_m2": -3.43, "asymmetry": 0.34, "isotope": "69Ga", "quadrupole_coupling_size_MHz": 14.2, "highest_NQR_line_MHz": 7.23}, "Ga2": {"Vzz_1e21_V_per_m2": 5.84, "asymmetry": 0.19, "isotope": "69Ga", "quadrupole_coupling_size_MHz": 24.1, "highest_NQR_line_MHz": 12.1}, "As1": {"Vzz_1e21_V_per_m2": 10.5, "asymmetry": 0.67, "Vzz_axis": "along b", "isotope": "75As", "quadrupole_coupling_size_MHz": 79.3, "highest_NQR_line_MHz": 42.5}, "As2": {"Vzz_1e21_V_per_m2": -21.8, "asymmetry": 0.86, "Vzz_axis": "along b", "isotope": "75As", "quadrupole_coupling_size_MHz": 164, "highest_NQR_line_MHz": 91.4}, "As3": {"Vzz_1e21_V_per_m2": -19.8, "asymmetry": 0.88, "Vzz_axis": "along b", "isotope": "75As", "quadrupole_coupling_size_MHz": 149, "highest_NQR_line_MHz": 83.4}, "As4": {"Vzz_1e21_V_per_m2": 12.5, "asymmetry": 0.19, "Vzz_axis": "towards a neighbouring Ga", "isotope": "75As", "quadrupole_coupling_size_MHz": 94.2, "highest_NQR_line_MHz": 47.4}, "As5": {"Vzz_1e21_V_per_m2": -14.9, "asymmetry": 0.81, "Vzz_axis": "at 90° to its shortest bond (to Ga)", "isotope": "75As", "quadrupole_coupling_size_MHz": 112, "highest_NQR_line_MHz": 61.7}}}, "ground_state": {"method": "r²SCAN+rVV10", "program": "dft", "energy_above_hull_meV_per_atom": 0, "magnetic_order": "none"}, "notes_on_the_results": {"notes": ["By Löwdin's projections, As2's p orbital along the axis of Vzz holds 1.48 electrons, and the two across it 1.11 each on average; As3's p orbital along the axis of Vzz holds 1.47 electrons, and the two across it 1.12 each on average; As5's p orbital along the axis of Vzz holds 1.43 electrons, and the two across it 1.19 each on average. These counts move charge from anions to cations, so they compare only between sites with like neighbours, and to about 0.03 electron. In our tests such counts followed large changes of a gradient, but not always those of about 10%.", "At Ba1, Ba2, Ba3, Ga1 and Ga2, a coarser mesh of k-points may change the gradient by up to a quarter, or by 0.04 × 10²¹ V/m² where it is small.", "Where the asymmetry is near 1, Vzz's sign and axis say little."]}, "run_times": {"this_property": ["r²SCAN+rVV10 single point with electric field gradients, 2 runs (40 atoms): 57 s (48 k-points) and 81 s (108 k-points) on 16 vCPUs (AMD EPYC).", "r²SCAN+rVV10 single point (40 atoms, 80 k-points): 2.3 min on 16 vCPUs (AMD EPYC).", "Together these used 73 vCPU-minutes."]}}